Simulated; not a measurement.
{"formula": "PtSnS", "space_group": "Pca2_1", "property": "surface energy and band edges", "of": {"face": "(1 0 0)", "termination": "SnS, with Pt at 0.68 Å beneath it as cut"}, "method": {"name": "r²SCAN on a slab, with HSE06 for the band edges that are marked so", "program": "dft", "known_error": "In our tests on ten faces, ionisation energies were on average 0.4 eV off in HSE06 and 0.8 in r²SCAN, and up to 1.1 and 1.7 too low (MgO), and seven faces' affinities 0.3 and 0.4 eV off on average, and up to 0.9 and 1.2; the surface energy is untested."}, "notes": ["The band edges are the crystal's own, and leave out the face's states in the gap.", "The cut breaks 5.3 Pt–S (2.51 Å) and 5.3 Pt–Sn (2.63 Å) bonds per nm², for the two new faces together.", "The slab is bare and stoichiometric. A learned potential (PET-OMat) chose its cut and starting positions, from which r²SCAN relaxed it, with its middle held. A reconstruction may have been missed.", "The values leave out spin–orbit coupling."], "caution": "Some of these results are doubtful; see the notes after them.", "structure": {"cell": {"a": 6.165, "b": 6.174, "c": 6.144}, "sites": [["Pt", "4a", 0.0072, 0.2359, 0], ["Sn", "4a", 0.1163, 0.6334, 0.1131], ["S", "4a", 0.1196, 0.1277, 0.3787]], "relaxed_in": "r²SCAN", "starting_structure": "a calculated one from the Open Quantum Materials Database", "slab": {"atoms": 36, "thickness_A": 18.5, "surface_cell": {"a": 6.14, "b": 6.17, "gamma": 90.0}}}, "values": {"surface_energy_J_per_m2": 1.13, "ionisation_energy_eV": 5.29, "electron_affinity_eV": 4.54, "ionisation_energy_hse06_eV": 5.41, "electron_affinity_hse06_eV": 4.39, "gap_at_face_eV": 0.11, "filled_surface_states_above_valence_top_eV": 0.47, "empty_surface_states_below_conduction_bottom_eV": 0.17, "tensile_surface_stress_averaged_over_directions_N_per_m": -0.6, "outer_atoms_move_out_from_slab_middle_A": {"Sn": -0.17, "S": -0.04}}, "ground_state": {"method": "r²SCAN", "program": "dft", "energy_above_hull_meV_per_atom": 0, "magnetic_order": "none"}, "notes_on_the_results": {"notes": ["The surface stress isn't converged with thickness: a thinner slab gives -1.1 N/m.", "The remaining notes are on the crystal's structure and ground state.", "At its size, the gap in r²SCAN is typically 20 to 40% too narrow, by our tests, and can be under half the real one."]}, "run_times": {"this_property": ["The learned potential PET-OMat, first guess at the structure, which DFT may not use (12 atoms): 10 s on 4 vCPUs (Intel Xeon).", "The learned potential PET-OMat, screening and relaxations of candidate slabs, 3 runs (at most 128 atoms): from 44 s (1 face) to 2.8 min (12 faces) on 16 vCPUs (Intel Xeon), summing to 4.4 min.", "r²SCAN relaxation in a fixed cell, 9 runs (cell with vacuum): from 24 s (24 atoms, 16 k-points, 4 steps) to 4.3 min (72 atoms, 18 k-points, 7 steps) on 16 vCPUs (AMD EPYC), summing to 14 min.", "r²SCAN single point, 6 runs: from 22 s (12 atoms, 150 k-points) to 53 s (24 atoms, 25 k-points, cell with vacuum) on 4 vCPUs (AMD EPYC), summing to 3.4 min.", "r²SCAN single point, 10 runs: from 25 s (24 atoms, 25 k-points, cell with vacuum) to 3.5 min (72 atoms, 36 k-points, cell with vacuum) on 16 vCPUs (AMD EPYC), summing to 12 min.", "r²SCAN single point with band energies, 3 runs (cell with vacuum): from 59 s (36 atoms, 25 k-points, bands at 20 k-points) to 2.5 min (72 atoms, 15 k-points, bands at 14 k-points) on 16 vCPUs (AMD EPYC), summing to 4.6 min.", "r²SCAN single point with band energies, 2 runs (12 atoms, bands at 1 k-point): 15 s (54 k-points) and 20 s (5×5×5 k-mesh) on 4 vCPUs (AMD EPYC).", "HSE06 single point with band energies, 2 runs (12 atoms, 54 k-points): 39 s (bands at 1 k-point) and 58 s (bands at 5 k-points) on 16 vCPUs (AMD EPYC).", "HSE06 single point, 3 runs: from 67 s (12 atoms, 54 k-points) to 6.2 min (24 atoms, 9 k-points, cell with vacuum) on 16 vCPUs (AMD EPYC), summing to 11 min.", "HSE06 single point, 2 runs (48 atoms, cell with vacuum): 46 min (6 k-points) and 74 min (8 k-points) on 32 vCPUs (AMD EPYC).", "Together these used 77 vCPU-hours.", "These runs were for 4 cuts of its faces together."]}}